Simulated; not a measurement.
{"formula": "Cs2NaRhCl6", "space_group": "Fm-3m", "property": "spin–orbit splittings at the band edges", "method": {"name": "r²SCAN with spin–orbit coupling", "program": "dft", "known_error": "In our tests on 11 semiconductors with no atom heavier than tellurium, r²SCAN's split-off energies were typically 5% under the measured ones (in Carrier and Wei, arXiv:cond-mat/0403409), while its gaps are usually too narrow, and its spin splittings have had only one test against measurement (Sakano et al., arXiv:1205.3005)."}, "notes": ["The bands, and so the gap, were made self-consistent with spin–orbit coupling, with no atom moved.", "The crystal has an inversion, which with time reversal keeps every level twofold, so no band's spins are split.", "The remaining notes are on the crystal's structure and ground state.", "In our tests on compounds of Rh, Ir, Pd, Pt or Au with oxygen or a halogen, the gap in r²SCAN+rVV10 was typically 30 to 50% narrower than HSE06's, which may itself be too wide."], "values": {"r²SCAN_gap_without_the_coupling_eV": 1.71, "r²SCAN_gap_with_the_coupling_eV": 1.64, "valence_top_at": "X", "conduction_bottom_at": "X", "valence_spin_splitting_meV": 0, "valence_spin_splitting_coefficient_α_eV_Å": 0, "conduction_spin_splitting_meV": 0, "conduction_spin_splitting_coefficient_α_eV_Å": 0}, "structure": {"cell": {"a": 10.195}, "sites": [["Cs", "8c", 0.25, 0.25, 0.25], ["Na", "4a", 0, 0, 0], ["Rh", "4b", 0.5, 0.5, 0.5], ["Cl", "24e", 0.2687, 0, 0]], "relaxed_in": "r²SCAN+rVV10", "starting_structure": "a calculated one from the Alexandria database"}, "ground_state": {"method": "r²SCAN+rVV10", "program": "dft", "energy_above_hull_meV_per_atom": 0, "magnetic_order": "none"}, "notes_on_the_results": {"notes": ["Without the coupling, neither edge is a threefold level that lies clear of the other bands, so no split-off energy is given."]}, "run_times": {"this_property": ["r²SCAN single point, 2 runs (10 atoms): 5 s (5×5×5 k-mesh) and 6 s (4×4×4 k-mesh) on 4 vCPUs (Intel Xeon).", "r²SCAN single point with band energies, 2 runs (10 atoms, 4×4×4 k-mesh): 6 s (bands at 21 k-points) and 7 s (bands at 3 k-points) on 4 vCPUs (Intel Xeon).", "r²SCAN+SOC single point with band energies (10 atoms, 4×4×4 k-mesh, with a search for the band edges over many further k-points): 9 s on 16 vCPUs (Intel Xeon).", "Together these used 4.0 vCPU-minutes."]}}